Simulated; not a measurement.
{"formula": "C3H7CdCl2NO2", "space_group": "Pna2_1", "property": "band gap", "method": {"name": "HSE06, without phonons or spin–orbit coupling, but for the values that name the coupling", "program": "dft", "known_error": "In our tests on crystals other than halides to which it gave 4 to 6 eV, HSE06 missed 14 measured band gaps by 0.4 eV on average, nearly always too narrow, and 28 edges of absorption by as much, either way."}, "structure": {"cell": {"a": 6.87, "b": 13.218, "c": 7.456}, "sites": [["N", "4a", 0.163, 0.0266, 0], ["H", "4a", 0.0398, 0.4025, 0.0733], ["H", "4a", 0.021, 0.0322, 0.9581], ["H", "4a", 0.0998, 0.3791, 0.8512], ["H", "4a", 0.1681, 0.0474, 0.1328], ["H", "4a", 0.2056, 0.9519, 0.9934], ["H", "4a", 0.231, 0.5667, 0.2488], ["H", "4a", 0.2415, 0.6674, 0.4042], ["Cd", "4a", 0.1759, 0.2257, 0.4244], ["C", "4a", 0.0103, 0.428, 0.9359], ["C", "4a", 0.0794, 0.5365, 0.9207], ["C", "4a", 0.2022, 0.5883, 0.3874], ["O", "4a", 0.0437, 0.3944, 0.4379], ["O", "4a", 0.2394, 0.0533, 0.3958], ["Cl", "4a", 0.0994, 0.8037, 0.6841], ["Cl", "4a", 0.0877, 0.8056, 0.166]], "relaxed_in": "r²SCAN+rVV10", "starting_structure": "a measured one from the Crystallography Open Database"}, "values": {"band_gap_eV": 5.8, "gap_type": "direct", "valence_top_at": "Γ", "conduction_bottom_at": "Γ", "least_direct_gap_eV": 5.8, "band_gap_with_spin_orbit_eV": 5.8}, "ground_state": {"method": "r²SCAN+rVV10", "program": "dft", "energy_above_hull_meV_per_atom": 87, "band_gap_eV": 4.92, "magnetic_order": "none"}, "notes_on_the_results": {"notes": ["Spin–orbit coupling doesn't change the gap in r²SCAN on this structure, and so is taken not to change HSE06's.", "The remaining notes are on the crystal's structure and ground state.", "Its volume ends 5% smaller and its cell's c ends 6% shorter than in the measured structure from which it began. The calculation leaves out thermal and zero-point expansion."]}, "run_times": {"this_property": ["HSE06 single point with band energies (64 atoms, 8 k-points, bands at 4 k-points): 50 s on 16 vCPUs (AMD EPYC).", "r²SCAN single point, 2 runs (64 atoms): 13 s (18 k-points) and 28 s (72 k-points) on 16 vCPUs (AMD EPYC).", "r²SCAN single point with band energies, 2 runs (64 atoms, 18 k-points): 15 s (bands at 4 k-points) and 33 s (bands at 36 k-points) on 16 vCPUs (AMD EPYC).", "r²SCAN+SOC single point with band energies (64 atoms, 18 k-points, with a search for the band edges over many further k-points): 4.5 min on 16 vCPUs (AMD EPYC).", "Together these used 1.8 vCPU-hours.", "Of these, the runs added for a study of the band edges with spin–orbit coupling (methods run: r²SCAN, r²SCAN+SOC) used 95 vCPU-minutes.", "A calculation may also rest on runs that weren't added for it."]}}